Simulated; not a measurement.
{"formula": "HfNbMo", "space_group": "I4mm", "property": "orbital make-up of the electronic states", "method": {"name": "r²SCAN, with Löwdin's projections of the states", "program": "our DFT code", "known_error": "In our tests on 61 crystals, our DFT code and VASP agreed within 0.05 eV on a centre and 1 point on a share nine times in ten, but another choice of orbitals often changes a share by 10 to 60% of itself, and typically moves a centre by 0.1 eV, or by 0.3 for an early metal's d and 0.7 for a metal's p."}, "notes": ["Our DFT code projects the states on free atoms' orbitals, made orthogonal by Löwdin's method, and our own script averages over energy, so counts and shares are approximate.", "A shell's centre is the mean energy of the middle 80% of its filled states, over all its element's atoms, and its marks are the means around their 10% and 90% points. Its count includes its share of the bonds, so a formally empty shell has one too.", "Energies are from the Fermi level, and states are counted down to −17 eV. A shell may have gaps between its marks, so its centre is a mean and needn't be a level. Weight in a distant band can pull a mark far out, and the centre too.", "Densities of states are of both spins, and are converged to about 5%, except beside narrow peaks and in dips. Those at the Fermi level are averaged over about 0.1 eV, so beside a steep edge they take in its tail.", "The rest of the states lies in shells that aren't named, such as most elements' outer s, or in no orbital, as between the atoms. Most metals' empty p shells aren't projected on, so their neighbours' counts and shares take in part of that weight.", "These states are calculated without spin–orbit coupling, which would split Hf 5d."], "structure": {"cell": {"a": 3.29, "c": 10.165}, "sites": [["Hf", "2a", 0, 0, 0], ["Nb", "2a", 0, 0, 0.3088], ["Mo", "2a", 0, 0, 0.67]], "relaxed_in": "r²SCAN", "starting_structure": "a calculated one from the Alexandria database"}, "values": {"filled_shells": {"Hf 5d": {"electrons_per_atom": 2.9, "centre_eV": -1.73, "lower_mark_eV": -3.5, "upper_mark_eV": -0.3}, "Nb 4d": {"electrons_per_atom": 4.2, "centre_eV": -1.79, "lower_mark_eV": -3.5, "upper_mark_eV": -0.4}, "Mo 4d": {"electrons_per_atom": 5.4, "centre_eV": -1.84, "lower_mark_eV": -3.5, "upper_mark_eV": -0.4}}, "states_at_the_fermi_level_per_eV_per_atom": 1.26, "mean_states_per_eV_per_atom_in_ranges_from_the_fermi_level": {"−1.5 to 0 eV": 1.3, "−0.3 to 0 eV": 1.24, "0 to 0.3 eV": 1.13, "0 to 1.5 eV": 0.59}, "shares_at_the_fermi_level_percent": {"Mo 4d": 33, "Nb 4d": 29, "Hf 5d": 26, "the rest": 13}, "states_at_the_fermi_level_per_eV_per_atom_of_its_element": {"Hf 5d": 0.97, "Nb 4d": 1.09, "Mo 4d": 1.23}}, "ground_state": {"method": "r²SCAN", "program": "our DFT code", "energy_above_hull_meV_per_atom": 47, "magnetic_order": "none"}, "notes_on_the_results": {"notes": ["Within 1.5 eV of the Fermi level the density of states, per eV and atom and averaged over about 0.1 eV, is highest (1.56) at the lower end of that range. Within 1.5 eV of the Fermi level it is lowest (0.36) at +1.00 eV.", "The remaining notes are on the crystal's structure and ground state.", "Another structure of this formula, one from Alexandria in space group Imma, lies 43 meV per atom below the crystal."]}, "run_times": {"this_property": ["Our DFT code, r²SCAN single point with density of states (3 atoms, 11×11×11 k-mesh, 21×21×21 k-mesh for the density of states): 1.9 min on 4 vCPUs (Intel Xeon)."]}}